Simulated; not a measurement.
{"formula": "ScSbO4", "space_group": "P2_1/c", "property": "lattice thermal conductivity", "of": {"temperature_K": 300}, "method": {"name": "the phonons' Boltzmann equation with three-phonon, four-phonon and isotope scattering, and wave-like tunnelling between branches, on forces from r²SCAN", "program": "The DFT code, phono3py 4.13 and FourPhonon 1.3, with our own scripts for the force constants", "known_error": "In our test of r²SCAN near 300 K on 44 crystals that are bonded in three dimensions, it lay typically 13% above single crystals' measured values and 50% above polycrystals', and one in ten was off by a factor of 2."}, "notes": ["The conductivity is a mean over directions, for the perfect lattice as it is at 0 K, whether or not that survives to this temperature.", "The force constants were fitted to the forces in 118 randomly displaced supercells, with Born charges found by perturbation theory with r²SCAN.", "The strongest bonds set the cubic forces' share, which says little of a loosely held atom.", "The carriers' medians are weighted by the heat that each mode carries, and that of the free path needn't be the product of the other two. These medians follow whichever modes still carry the heat, so more scattering can raise them.", "Branches are counted from the lowest at each wavevector.", "The phonons' mesh has 729 wavevectors, and a listed mode's share of the heat is that of all its equivalent wavevectors together. The modes nearest Γ also stand for the longer waves that the mesh misses, so their shares, and those of the lowest frequencies, depend on the mesh.", "Tunnelling between branches is in the conductivity, and is left out of the shares of the heat and of the medians.", "The grains' walls are taken to scatter every phonon. The values by axis within one grain include tunnelling.", "The crystal is taken as perfectly ordered, and any mixing of its elements on one kind of site, as in a solid solution, would usually lower the conductivity, and greatly if their masses differ widely.", "An element's sites are numbered in the order in which the structure lists them.", "Wavevectors q are in the reciprocal axes of the conventional cell.", "The values leave out spin–orbit coupling.", "The remaining notes are on the crystal's structure and ground state.", "The gap in r²SCAN is typically 20 to 30% too narrow, by our tests."], "values": {"conductivity_W_per_m_K": 22, "conductivity_by_axis_W_per_m_K": {"a": 20, "b": 20, "c": 24}, "principal_conductivities_W_per_m_K": [20, 20, 24], "isotopically_pure_conductivity_W_per_m_K": 22, "conductivity_in_100_nm_grains_W_per_m_K": 12, "conductivity_by_axis_within_one_100_nm_grain_W_per_m_K": {"a": 11, "b": 11, "c": 13}, "frequency_below_which_heat_is_carried_in_100_nm_grains_cm-1": {"50%": 122, "90%": 290}, "percent_of_heat_by_the_lowest_three_branches_in_100_nm_grains": 60, "lattice_thermal_diffusivity_mm2_per_s": 8.5, "isochoric_heat_capacity_MJ_per_m3_K": 2.57, "heat_carriers": {"median_free_path_nm": 71, "median_speed_km_per_s": 4.1, "median_lifetime_ps": 15, "percent_of_heat_capacity_that_carries_half_the_heat": 1.3}, "frequency_below_which_heat_is_carried_cm-1": {"50%": 93, "90%": 218}, "percent_of_heat_by_frequency_cm-1": {"0 to 50": 17, "50 to 100": 38, "100 to 150": 23, "150 to 200": 10, "200 to 250": 4, "250 to 300": 2, "300 to 350": 2, "over 350": 4}, "percent_of_heat_by_branch": {"1": 34, "2": 21, "3": 21, "4": 3, "5": 3, "6": 4, "7 to 36": 14}, "modes_that_carry_the_most_heat": [{"branch": 3, "at": "q = (0, 0, 1/9)", "equivalent_wavevectors": 2, "frequency_cm-1": 58, "speed_km_per_s": 8.2, "lifetime_ps": 62, "percent_of_heat": 2.6}, {"branch": 3, "at": "q = (1/9, 0, 0)", "equivalent_wavevectors": 2, "frequency_cm-1": 58, "speed_km_per_s": 8.3, "lifetime_ps": 55, "percent_of_heat": 2.3}, {"branch": 1, "at": "q = (0, 1/9, 0)", "equivalent_wavevectors": 2, "frequency_cm-1": 34, "speed_km_per_s": 4.3, "lifetime_ps": 140, "percent_of_heat": 2.0}, {"branch": 1, "at": "q = (1/9, 0, −1/9)", "equivalent_wavevectors": 2, "frequency_cm-1": 35, "speed_km_per_s": 4.3, "lifetime_ps": 150, "percent_of_heat": 1.9}, {"branch": 1, "at": "q = (1/9, 1/9, 0)", "equivalent_wavevectors": 4, "frequency_cm-1": 39, "speed_km_per_s": 4.2, "lifetime_ps": 85, "percent_of_heat": 1.8}, {"branch": 1, "at": "q = (0, 0, 1/9)", "equivalent_wavevectors": 2, "frequency_cm-1": 30, "speed_km_per_s": 4.2, "lifetime_ps": 170, "percent_of_heat": 1.8}, {"branch": 1, "at": "q = (0, 1/9, 1/9)", "equivalent_wavevectors": 4, "frequency_cm-1": 39, "speed_km_per_s": 4.1, "lifetime_ps": 78, "percent_of_heat": 1.6}, {"branch": 3, "at": "q = (0, 1/9, 1/9)", "equivalent_wavevectors": 4, "frequency_cm-1": 85, "speed_km_per_s": 7.8, "lifetime_ps": 22, "percent_of_heat": 1.6}], "heat_capacity_weighted_anharmonic_linewidth_percent_of_frequency": 1.1, "cubic_forces_at_classical_thermal_displacements_percent_of_harmonic": 13, "four_phonon_percent_of_heat_carrying_phonons_scattering": 3, "tunnelling_percent_of_conductivity": 2}, "structure": {"cell": {"a": 5.707, "b": 4.729, "c": 5.656, "beta": 111.65}, "sites": [["Sc", "2a", 0, 0, 0], ["Sb", "2d", 0.5, 0, 0.5], ["O", "4e", 0.1703, 0.18, 0.3637], ["O", "4e", 0.3566, 0.7119, 0.6685]], "relaxed_in": "r²SCAN", "starting_structure": "a calculated one from the Open Quantum Materials Database"}, "ground_state": {"method": "r²SCAN", "program": "dft", "energy_above_hull_meV_per_atom": 0, "magnetic_order": "none"}, "notes_on_the_results": {"notes": ["The direction of the lowest principal value lies along b.", "The conductivity would be 3% higher without four-phonon scattering, and 1% higher in the relaxation-time approximation.", "Our own correction for the longest sound waves, which phono3py's mesh samples poorly, gives 12% of the conductivity.", "By the fitted force constants, the lowest optical mode at Γ is 123 cm⁻¹, with 100% of its kinetic energy on O (68% on O2 and 32% on O1); and the lowest mode of the waves that double the cell, at q = (1/2, 1/2, 1/2), is 91 cm⁻¹, with 56% of its kinetic energy on Sb, 30% on Sc and 15% on O. A mode can be low because its atoms are heavy, so these shares needn't show which atom is held most loosely.", "A separate calculation of its harmonic spectrum, by frozen waves, found no imaginary mode at its own wavevectors."]}, "run_times": {"this_property": ["Drawing of randomly displaced supercells: 1 s on 4 vCPUs (Intel Xeon).", "r²SCAN single point, 84 runs: from 10 s (36 atoms, 6 k-points) to 26 s (60 atoms, 6 k-points) on 4 vCPUs (AMD EPYC), summing to 26 min.", "r²SCAN single point, 38 runs: from 7 s to 15 s (both of those: 48 atoms, 12 k-points) on 16 vCPUs (AMD EPYC), summing to 6.7 min.", "r²SCAN DFPT permittivity and Born charges with their ground state (12 atoms, 96 k-points, further k-points of its own for the field's response): 12 s on 16 vCPUs (AMD EPYC).", "phono3py and FourPhonon, phonon Boltzmann transport with three-phonon scattering and randomly sampled four-phonon processes, after a fit of force constants to given forces (12 atoms, 729 three-phonon q-points): 5.9 min on 16 vCPUs (AMD EPYC).", "Together these used 5.2 vCPU-hours."]}}